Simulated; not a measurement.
{"formula": "Mg2Au3Al5", "space_group": "Cmc2_1", "property": "electric field gradients and quadrupole couplings", "method": {"name": "r²SCAN", "program": "dft", "known_error": "These runs use's own PAW data, which differ from the ground state's."}, "notes": ["The gradients are for atoms at rest. Vzz is the tensor's principal value of largest size. A coupling is the size of eQVzz/h, for the isotope's tabulated quadrupole moment Q (Stone, IAEA, INDC(NDS)-0833, 2021). A site's number counts its element's sites in the structure's order.", "Spin–orbit coupling is left out, which can move the gradients at and beside Au. In our tests it moved some heavy elements' by next to nothing, and Bi's in Bi₂Se₃ by over half."], "caution": "Some of these results are doubtful; see the notes after them.", "values": {"sites": {"Mg1": {"Vzz_1e21_V_per_m2": 0.13, "asymmetry": 0.54, "isotope": "25Mg", "quadrupole_coupling_size_MHz": 0.646, "highest_NQR_line_MHz": 0.184}, "Mg2": {"Vzz_1e21_V_per_m2": 1.85, "asymmetry": 0.01, "isotope": "25Mg", "quadrupole_coupling_size_MHz": 8.89, "highest_NQR_line_MHz": 2.67}, "Au1": {"Vzz_1e21_V_per_m2": 27.8, "asymmetry": 0.25, "Vzz_axis": "towards a neighbouring Mg", "isotope": "197Au", "quadrupole_coupling_size_MHz": 367, "highest_NQR_line_MHz": 186}, "Au2": {"Vzz_1e21_V_per_m2": 13.5, "asymmetry": 0.65, "Vzz_axis": "at 65° to its shortest bond (to Al)", "isotope": "197Au", "quadrupole_coupling_size_MHz": 179, "highest_NQR_line_MHz": 95.4}, "Au3": {"Vzz_1e21_V_per_m2": 12.7, "asymmetry": 0.98, "isotope": "197Au", "quadrupole_coupling_size_MHz": 168, "highest_NQR_line_MHz": 96.3}, "Al1": {"Vzz_1e21_V_per_m2": -2.0, "asymmetry": 0.46, "isotope": "27Al", "quadrupole_coupling_size_MHz": 7.07, "highest_NQR_line_MHz": 2.04}, "Al2": {"Vzz_1e21_V_per_m2": -1.1, "asymmetry": 0.4, "isotope": "27Al", "quadrupole_coupling_size_MHz": 3.91, "highest_NQR_line_MHz": 1.14}, "Al3": {"Vzz_1e21_V_per_m2": -0.97, "asymmetry": 0.57, "isotope": "27Al", "quadrupole_coupling_size_MHz": 3.42, "highest_NQR_line_MHz": 0.972}, "Al4": {"Vzz_1e21_V_per_m2": -1.69, "asymmetry": 0.67, "isotope": "27Al", "quadrupole_coupling_size_MHz": 5.98, "highest_NQR_line_MHz": 1.67}, "Al5": {"Vzz_1e21_V_per_m2": -1.13, "asymmetry": 0.09, "isotope": "27Al", "quadrupole_coupling_size_MHz": 4.02, "highest_NQR_line_MHz": 1.2}}}, "structure": {"cell": {"a": 4.103, "b": 24.182, "c": 7.2}, "sites": [["Mg", "4a", 0, 0.0232, 0], ["Mg", "4a", 0, 0.3208, 0.1166], ["Au", "4a", 0, 0.1145, 0.7804], ["Au", "4a", 0, 0.2662, 0.6292], ["Au", "4a", 0, 0.4567, 0.7758], ["Al", "4a", 0, 0.0986, 0.4019], ["Al", "4a", 0, 0.2047, 0.323], ["Al", "4a", 0, 0.2094, 0.9309], ["Al", "4a", 0, 0.3757, 0.5304], ["Al", "4a", 0, 0.4435, 0.1494]], "relaxed_in": "r²SCAN", "starting_structure": "a calculated one from the Alexandria database"}, "ground_state": {"method": "r²SCAN", "program": "dft", "energy_above_hull_meV_per_atom": 75, "magnetic_order": "none"}, "notes_on_the_results": {"notes": ["By Löwdin's projections in the DFT code, Au1's d orbitals hold 9.60 electrons, and dxy + dx²−y² − (dxz + dyz)/2 − dz² is −0.08, with z along the axis of Vzz; Au2's d orbitals hold 9.54 electrons, and dxy + dx²−y² − (dxz + dyz)/2 − dz² is −0.04, with z along the axis of Vzz; Au3's d orbitals hold 9.62 electrons, and dxy + dx²−y² − (dxz + dyz)/2 − dz² is −0.01, with z along the axis of Vzz. These counts move charge from anions to cations, so they compare only between sites with like neighbours, and to about 0.03 electron. A positive imbalance makes Vzz more positive, but uneven p orbitals, which aren't counted, often outweigh it.", "The gradient at Au1, Au2 and Au3 is less sure than the known error says. Those of linear gold(I) were 11 to 38% too small, and those of square-planar gold(III) up to 1.9 mm/s off, most of all where the measured one is near zero.", "At Mg1, Mg2, Al1, Al2, Al3, Al4 and Al5, a coarser mesh of k-points may change the gradient by up to a quarter, or by 0.04 × 10²¹ V/m² where it is small.", "Where the asymmetry is near 1, Vzz's sign and axis say little."]}, "run_times": {"this_property": ["r²SCAN single point with electric field gradients (20 atoms, 560 k-points): 3.1 min on 4 vCPUs (Intel Xeon).", "r²SCAN single point with electric field gradients on a coarser k-mesh as a check (20 atoms, 288 k-points): 52 s on 4 vCPUs (AMD EPYC).", "r²SCAN single point (20 atoms, 288 k-points): 23 s on 16 vCPUs (AMD EPYC).", "Together these used 22 vCPU-minutes."]}}